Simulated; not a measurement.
{"material": "Pnma GeSe(100) on P6₃/mmc LiO(10-10)", "family": "junctions of semiconductors and insulators", "design": {"substrate": "LiO", "film": "GeSe", "fit": 1}, "method": "One abrupt interface between two stoichiometric slabs in vacuum, at 0 K, with the film strained to the substrate. Indices are on the axes of each space group's standard setting. Each crystal was relaxed beforehand in r²SCAN+rVV10 in VASP. The learned potential PET-MAD ranked its faces and endings, and with D3 chose the arrangement, and but for magnetic metals and some other magnets set the film's thinning and inner displacements and each slab's far face, which DFT holds as they are. r²SCAN+rVV10 in our DFT code (PAW, 480 eV, dipole correction) relaxed up to 6 Å on each side of the interface, and the same atoms of each slab alone, for up to three pairs of endings. The values are those of the pair with the highest work of separation less the cost of its two cuts, which is the potential's less what the bare slabs gain in DFT. Band edges are those of the unstrained bulk crystals in HSE06, plus any spin–orbit shift from r²SCAN in VASP, lined up by the atoms' potentials in each slab's middle, and followed to the interface along any field there.", "check_against_measurements": {"summary": "The valence offsets were compared with published measurements on 103 pairs, whatever face was measured, and the conduction offsets on 40, many of them derived from measured gaps. They were 0.91 and 0.93 eV off (root mean square). Half of the valence offsets were within 0.38 eV, but 19 missed by over 1 eV, and the worst by 3.9 eV. Sorted afterwards, those with a face that is said to be made neutral by a partly filled plane, or with a warning of a field, did no better than predicting no change, and those with a gap of over 6 eV were about 1.2 eV off. The work and the dipole are unchecked. About a fifth of the library was added after this comparison: most of its magnets, ordered alloys and semimetals, every crystal of over 24 atoms, and those with Pr, Nd or a noble gas.", "properties": {"valence offset": {"bar": "missed, with a mean error in a change of 0.92 eV, against a bar of 0.35 and 1.76 for predicting no change", "least_change_taken_as_resolved": "0.95 eV"}, "conduction offset": {"bar": "missed, with a mean error in a change of 0.70 eV, against a bar of 0.35 and 1.42 for predicting no change", "least_change_taken_as_resolved": "0.95 eV"}}}, "warnings": ["Nothing tests how far the two crystals would react in time, or whether this interface could be grown. Other faces, endings or oxygen contents can give very different values."], "caution": "Some of these results are doubtful; see the notes after them.", "substrate": {"formula": "LiO", "space_group": "P6_3/mmc", "lattice_lengths_A": [3.1, 3.1, 7.562], "face": "(10-10)", "cells_in_the_ending": 1, "outer_planes_before_relaxing": "Li, O₂ at 0.9 Å, Li₂ at 1.8 Å, LiO₂ at 2.7 Å", "on_the_relaxed_bare_face": "each element's outermost atom lies at a depth of 0.0 Å for Li and 0.7 Å for O", "hse06_gap_eV": 4.36, "r2scan_rvv10_gap_without_spin_orbit_coupling_eV": 2.72, "spin_orbit_coupling_included": false, "bare_ionisation_energy_eV": 4.74, "bare_electron_affinity_eV": 0.38}, "film": {"formula": "GeSe", "space_group": "Pnma", "lattice_lengths_A": [10.904, 3.785, 4.571], "face": "(100)", "cells_in_the_ending": 1, "outer_planes_before_relaxing": "GeSe, GeSe at 2.6 Å", "on_the_relaxed_bare_face": "each element's outermost atom lies at a depth of 0.0 Å for Ge and 0.2 Å for Se", "note": "The lattice lengths are the unstrained crystal's, and the bare levels the strained film's.", "hse06_gap_eV": 1.33, "r2scan_rvv10_gap_without_spin_orbit_coupling_eV": 1.04, "spin_orbit_coupling_included": true, "bare_ionisation_energy_eV": 4.99, "bare_electron_affinity_eV": 3.66}, "fit": "4 cells of GeSe(100) on 3 of LiO(10-10), with [010] along [0001], in 70.3 Å² and 224 atoms; the film is strained by +1.7% and −0.1% in the plane and −0.3% along its normal", "values": {"valence_offset_eV": 0.09, "conduction_offset_eV": -2.94, "work_of_separation_J_per_m2": 0.27, "shortest_distance_across_A": 2.61, "interface_dipole_eV": 0.34, "alignment": "between types I and II, as the two valence edges are nearly level"}, "standard_errors": {}, "definitions": {"valence_offset_eV": "The film's valence edge less the substrate's.", "conduction_offset_eV": "The film's conduction edge less the substrate's.", "work_of_separation_J_per_m2": "The energy to part the interface into two relaxed slabs, with the film still strained.", "shortest_distance_across_A": "The shortest distance between an atom of the substrate and one of the film.", "interface_dipole_eV": "How far joining raises the film's levels against the substrate's, from where a common vacuum level puts them."}, "search": ["the learned potential PET-MAD, with D3's dispersion, relaxed 32 placings, and has a work of separation of 0.38 J/m² for this one", "LiO ends, before relaxing and in one cell of its face, in Li, O₂ at 0.9 Å, Li₂ at 1.8 Å, LiO₂ at 2.7 Å", "GeSe ends, before relaxing and in one cell of its face, in GeSe, GeSe at 2.6 Å"], "other_endings": [], "bonding": "shortest distance across 2.61 Å (Se–Li, the film's atom first); contacts within 1.17 times their covalent radii and 0.7 Å of both atoms' shortest: Se–Li 2.8 per nm² at 2.61–2.76 Å, Ge–Li 1.4 per nm² at 2.80 Å", "structure": {"cell_A": [[0.0, 7.562, 0.0], [-9.301, 0.0, 0.0], [0.0, 0.0, 57.6]], "symbols": "Li O O Li Li Li O O Li O O Li Li Li O O Li O O Li Li Li O O Li O O Li Li Li O O Li O O Li Li Li O O Li O O Li Li O O Li Li O O Li Li Li O O Li O O Li Li Li O O Li O O Li Li Li O O Li O O Li Li Li O O Li O O Li Li Li O O Li O O Li Li O O Li Li O O Li Li Li O O Li O O Li Li Li O O Li O O Li Li Li O O Li O O Li Li Li O O Li O O Li Li Li O O Li O O Li Li O O Li Ge Se Se Ge Ge Se Se Ge Ge Se Se Ge Ge Se Se Ge Ge Se Se Ge Ge Se Se Ge Ge Se Se Ge Ge Se Se Ge Ge Se Se Ge Ge Se Se Ge Ge Se Se Ge Ge Se Se Ge Ge Se Se Ge Ge Se Se Ge Ge Se Se Ge Ge Se Se Ge Ge Se Se Ge Ge Se Se Ge Ge Se Se Ge Ge Se Se Ge", "substrate_atoms": 144, "positions_from_the_learned_potential_A": [[-4.64, 5.67, 7.06], [-6.19, 4.9, 7.78], [-6.19, 6.44, 7.77], [-4.65, 0.04, 8.74], [-4.66, 3.74, 8.75], [-3.1, 5.67, 9.56], [-3.1, 2.65, 9.49], [-3.1, 1.13, 9.49], [-4.65, 1.89, 10.39], [-4.65, 4.91, 10.44], [-4.65, 6.43, 10.43], [-3.1, 0.03, 11.32], [-3.1, 3.76, 11.32], [-4.65, 5.67, 12.21], [-4.65, 2.66, 12.21], [-4.65, 1.12, 12.21], [-6.2, 1.89, 13.1], [-6.2, 4.9, 13.1], [-6.2, 6.44, 13.1], [-4.65, 0.0, 14.0], [-4.65, 3.78, 14.0], [-3.1, 5.67, 14.89], [-3.1, 2.66, 14.89], [-3.1, 1.12, 14.89], [-4.65, 1.89, 15.79], [-4.65, 4.9, 15.79], [-4.65, 6.44, 15.79], [-3.1, 0.0, 16.68], [-3.1, 3.78, 16.68], [-4.65, 5.67, 17.58], [-4.65, 2.66, 17.58], [-4.65, 1.12, 17.58], [-6.2, 1.89, 18.45], [-6.2, 4.91, 18.47], [-6.2, 6.43, 18.47], [-4.66, 7.53, 19.36], [-4.66, 3.82, 19.36], [-3.1, 5.67, 20.3], [-3.09, 2.65, 20.21], [-3.09, 1.13, 20.22], [-4.65, 1.89, 21.07], [-4.65, 4.92, 21.18], [-4.65, 6.44, 21.18], [-6.19, 7.53, 21.97], [-6.2, 3.81, 21.93], [-4.64, 2.67, 22.8], [-4.65, 1.14, 22.82], [-6.16, 1.92, 23.64], [-1.54, 5.67, 7.06], [-3.09, 4.9, 7.78], [-3.09, 6.44, 7.77], [-1.55, 0.04, 8.74], [-1.56, 3.74, 8.75], [-9.3, 5.67, 9.56], [-0.0, 2.65, 9.49], [-9.3, 1.13, 9.49], [-1.55, 1.89, 10.39], [-1.55, 4.91, 10.44], [-1.55, 6.43, 10.43], [-9.3, 0.03, 11.32], [-0.0, 3.76, 11.32], [-1.55, 5.67, 12.21], [-1.55, 2.66, 12.21], [-1.55, 1.12, 12.21], [-3.1, 1.89, 13.1], [-3.1, 4.9, 13.1], [-3.1, 6.44, 13.1], [-1.55, 0.0, 14.0], [-1.55, 3.78, 14.0], [-0.0, 5.67, 14.89], [-0.0, 2.66, 14.89], [-0.0, 1.12, 14.89], [-1.55, 1.89, 15.79], [-1.55, 4.9, 15.79], [-1.55, 6.44, 15.79], [-0.0, 0.0, 16.68], [-0.0, 3.78, 16.68], [-1.55, 5.67, 17.58], [-1.55, 2.66, 17.58], [-1.55, 1.12, 17.58], [-3.1, 1.89, 18.45], [-3.1, 4.91, 18.47], [-3.1, 6.43, 18.47], [-1.55, 7.54, 19.37], [-1.55, 3.8, 19.37], [-0.0, 5.68, 20.31], [-9.3, 2.65, 20.23], [-0.0, 1.13, 20.24], [-1.55, 1.89, 21.11], [-1.55, 4.92, 21.19], [-1.55, 6.43, 21.19], [-3.11, 7.55, 21.94], [-3.11, 3.81, 21.94], [-1.55, 2.66, 22.86], [-1.55, 1.13, 22.9], [-3.13, 1.9, 23.64], [-7.74, 5.67, 7.06], [-9.29, 4.9, 7.78], [-9.29, 6.44, 7.77], [-7.75, 0.04, 8.74], [-7.76, 3.74, 8.75], [-6.2, 5.67, 9.56], [-6.2, 2.65, 9.49], [-6.2, 1.13, 9.49], [-7.75, 1.89, 10.39], [-7.75, 4.91, 10.44], [-7.75, 6.43, 10.43], [-6.2, 0.03, 11.32], [-6.2, 3.76, 11.32], [-7.75, 5.67, 12.21], [-7.75, 2.66, 12.21], [-7.75, 1.12, 12.21], [-9.3, 1.89, 13.1], [-9.3, 4.9, 13.1], [-9.3, 6.44, 13.1], [-7.75, 0.0, 14.0], [-7.75, 3.78, 14.0], [-6.2, 5.67, 14.89], [-6.2, 2.66, 14.89], [-6.2, 1.12, 14.89], [-7.75, 1.89, 15.79], [-7.75, 4.9, 15.79], [-7.75, 6.44, 15.79], [-6.2, 0.0, 16.68], [-6.2, 3.78, 16.68], [-7.75, 5.67, 17.58], [-7.75, 2.66, 17.58], [-7.75, 1.12, 17.58], [-9.3, 1.89, 18.46], [-9.3, 4.91, 18.47], [-9.3, 6.43, 18.47], [-7.76, 7.55, 19.38], [-7.76, 3.8, 19.37], [-6.21, 5.68, 20.3], [-6.21, 2.65, 20.22], [-6.21, 1.13, 20.22], [-7.76, 1.89, 21.12], [-7.75, 4.92, 21.19], [-7.75, 6.44, 21.2], [-0.01, 7.53, 22.02], [-9.3, 3.81, 21.97], [-7.75, 2.66, 22.9], [-7.75, 1.13, 22.89], [-0.01, 1.91, 23.76], [-5.19, 2.34, 50.54], [-3.48, 0.45, 50.31], [-5.79, 2.34, 48.08], [-7.5, 0.45, 47.85], [-3.97, 2.34, 45.06], [-5.67, 0.44, 44.78], [-7.99, 2.33, 42.58], [-6.29, 0.45, 42.29], [-5.17, 2.32, 39.63], [-3.47, 0.44, 39.35], [-5.8, 2.33, 37.14], [-7.49, 0.43, 36.86], [-3.97, 2.34, 34.19], [-5.67, 0.44, 33.91], [-7.99, 2.33, 31.7], [-6.29, 0.45, 31.42], [-5.15, 2.34, 28.66], [-3.46, 0.43, 28.41], [-5.87, 2.34, 26.17], [-7.6, 0.43, 26.01], [-0.54, 2.34, 50.54], [-8.13, 0.45, 50.31], [-1.14, 2.34, 48.08], [-2.85, 0.45, 47.85], [-8.62, 2.34, 45.06], [-1.02, 0.44, 44.78], [-3.34, 2.33, 42.58], [-1.64, 0.45, 42.29], [-0.52, 2.32, 39.63], [-8.12, 0.44, 39.35], [-1.14, 2.33, 37.14], [-2.84, 0.43, 36.86], [-8.62, 2.34, 34.19], [-1.02, 0.44, 33.91], [-3.34, 2.33, 31.7], [-1.64, 0.45, 31.42], [-0.48, 2.35, 28.73], [-8.1, 0.43, 28.49], [-1.12, 2.34, 26.22], [-2.83, 0.44, 25.98], [-5.19, 6.12, 50.54], [-3.48, 4.23, 50.31], [-5.79, 6.12, 48.08], [-7.5, 4.23, 47.85], [-3.97, 6.12, 45.06], [-5.67, 4.23, 44.78], [-7.99, 6.12, 42.58], [-6.29, 4.23, 42.29], [-5.17, 6.1, 39.63], [-3.47, 4.22, 39.35], [-5.8, 6.11, 37.14], [-7.49, 4.22, 36.86], [-3.97, 6.12, 34.19], [-5.67, 4.23, 33.91], [-7.99, 6.12, 31.7], [-6.29, 4.23, 31.42], [-5.21, 6.12, 28.57], [-3.46, 4.25, 28.36], [-5.83, 6.14, 26.08], [-7.57, 4.24, 25.93], [-0.54, 6.12, 50.54], [-8.13, 4.23, 50.31], [-1.14, 6.12, 48.08], [-2.85, 4.23, 47.85], [-8.62, 6.12, 45.06], [-1.02, 4.23, 44.78], [-3.34, 6.12, 42.58], [-1.64, 4.23, 42.29], [-0.52, 6.1, 39.63], [-8.12, 4.22, 39.35], [-1.14, 6.11, 37.14], [-2.84, 4.22, 36.86], [-8.62, 6.12, 34.19], [-1.02, 4.23, 33.91], [-3.34, 6.12, 31.7], [-1.64, 4.23, 31.42], [-0.54, 6.12, 28.64], [-8.1, 4.25, 28.41], [-1.12, 6.14, 26.11], [-2.84, 4.24, 25.91]], "relaxed_positions_A": [[-4.64, 5.67, 7.06], [-6.19, 4.9, 7.78], [-6.19, 6.44, 7.77], [-4.65, 0.04, 8.74], [-4.66, 3.74, 8.75], [-3.1, 5.67, 9.56], [-3.1, 2.65, 9.49], [-3.1, 1.13, 9.49], [-4.65, 1.89, 10.39], [-4.65, 4.91, 10.44], [-4.65, 6.43, 10.43], [-3.1, 0.03, 11.32], [-3.1, 3.76, 11.32], [-4.65, 5.67, 12.21], [-4.65, 2.66, 12.21], [-4.65, 1.12, 12.21], [-6.2, 1.89, 13.1], [-6.2, 4.9, 13.1], [-6.2, 6.44, 13.1], [-4.65, 0.0, 14.0], [-4.65, 3.78, 14.0], [-3.1, 5.67, 14.89], [-3.1, 2.66, 14.89], [-3.1, 1.12, 14.89], [-4.65, 1.89, 15.79], [-4.65, 4.9, 15.79], [-4.65, 6.44, 15.79], [-3.1, 0.0, 16.68], [-3.1, 3.78, 16.68], [-4.65, 5.67, 17.58], [-4.65, 2.66, 17.58], [-4.65, 1.12, 17.58], [-6.2, 1.89, 18.46], [-6.2, 4.91, 18.48], [-6.2, 6.44, 18.48], [-4.65, 7.54, 19.37], [-4.65, 3.81, 19.36], [-3.1, 5.68, 20.3], [-3.09, 2.66, 20.22], [-3.09, 1.13, 20.23], [-4.65, 1.9, 21.08], [-4.65, 4.93, 21.19], [-4.65, 6.44, 21.19], [-6.18, 7.53, 21.95], [-6.19, 3.84, 21.93], [-4.64, 2.68, 22.83], [-4.65, 1.14, 22.85], [-6.15, 1.93, 23.63], [-1.54, 5.67, 7.06], [-3.09, 4.9, 7.78], [-3.09, 6.44, 7.77], [-1.55, 0.04, 8.74], [-1.56, 3.74, 8.75], [-9.3, 5.67, 9.56], [-0.0, 2.65, 9.49], [-9.3, 1.13, 9.49], [-1.55, 1.89, 10.39], [-1.55, 4.91, 10.44], [-1.55, 6.43, 10.43], [-9.3, 0.03, 11.32], [-0.0, 3.76, 11.32], [-1.55, 5.67, 12.21], [-1.55, 2.66, 12.21], [-1.55, 1.12, 12.21], [-3.1, 1.89, 13.1], [-3.1, 4.9, 13.1], [-3.1, 6.44, 13.1], [-1.55, 0.0, 14.0], [-1.55, 3.78, 14.0], [0.0, 5.67, 14.89], [0.0, 2.66, 14.89], [0.0, 1.12, 14.89], [-1.55, 1.89, 15.79], [-1.55, 4.9, 15.79], [-1.55, 6.44, 15.79], [0.0, 0.0, 16.68], [0.0, 3.78, 16.68], [-1.55, 5.67, 17.58], [-1.55, 2.66, 17.58], [-1.55, 1.12, 17.58], [-3.1, 1.89, 18.46], [-3.1, 4.91, 18.48], [-3.1, 6.44, 18.48], [-1.55, 7.55, 19.38], [-1.55, 3.8, 19.37], [0.0, 5.68, 20.31], [-9.3, 2.66, 20.25], [0.0, 1.13, 20.26], [-1.55, 1.9, 21.14], [-1.55, 4.92, 21.21], [-1.55, 6.44, 21.21], [-3.11, 7.53, 21.94], [-3.11, 3.83, 21.93], [-1.56, 2.68, 22.91], [-1.56, 1.14, 22.94], [-3.14, 1.93, 23.64], [-7.74, 5.67, 7.06], [-9.29, 4.9, 7.78], [-9.29, 6.44, 7.77], [-7.75, 0.04, 8.74], [-7.76, 3.74, 8.75], [-6.2, 5.67, 9.56], [-6.2, 2.65, 9.49], [-6.2, 1.13, 9.49], [-7.75, 1.89, 10.39], [-7.75, 4.91, 10.44], [-7.75, 6.43, 10.43], [-6.2, 0.03, 11.32], [-6.2, 3.76, 11.32], [-7.75, 5.67, 12.21], [-7.75, 2.66, 12.21], [-7.75, 1.12, 12.21], [-9.3, 1.89, 13.1], [-9.3, 4.9, 13.1], [-9.3, 6.44, 13.1], [-7.75, 0.0, 14.0], [-7.75, 3.78, 14.0], [-6.2, 5.67, 14.89], [-6.2, 2.66, 14.89], [-6.2, 1.12, 14.89], [-7.75, 1.89, 15.79], [-7.75, 4.9, 15.79], [-7.75, 6.44, 15.79], [-6.2, 0.0, 16.68], [-6.2, 3.78, 16.68], [-7.75, 5.67, 17.58], [-7.75, 2.66, 17.58], [-7.75, 1.12, 17.58], [-9.3, 1.89, 18.47], [-9.3, 4.91, 18.48], [-9.3, 6.44, 18.48], [-7.75, 7.56, 19.38], [-7.75, 3.8, 19.38], [-6.21, 5.68, 20.3], [-6.22, 2.66, 20.23], [-6.21, 1.13, 20.24], [-7.75, 1.9, 21.16], [-7.75, 4.92, 21.21], [-7.75, 6.44, 21.21], [-0.01, 7.52, 21.98], [-9.31, 3.84, 21.96], [-7.75, 2.68, 22.95], [-7.74, 1.14, 22.95], [-0.01, 1.92, 23.75], [-5.2, 2.31, 50.51], [-3.48, 0.42, 50.28], [-5.8, 2.31, 48.05], [-7.51, 0.42, 47.81], [-3.98, 2.31, 45.03], [-5.68, 0.42, 44.75], [-8.0, 2.31, 42.54], [-6.3, 0.42, 42.26], [-5.18, 2.3, 39.59], [-3.48, 0.41, 39.31], [-5.8, 2.31, 37.11], [-7.5, 0.41, 36.82], [-3.98, 2.31, 34.16], [-5.68, 0.42, 33.88], [-8.0, 2.31, 31.67], [-6.3, 0.42, 31.39], [-5.16, 2.31, 28.68], [-3.47, 0.41, 28.41], [-5.87, 2.31, 26.2], [-7.58, 0.39, 25.98], [-0.55, 2.31, 50.51], [-8.13, 0.42, 50.28], [-1.15, 2.31, 48.05], [-2.86, 0.42, 47.81], [-8.63, 2.31, 45.03], [-1.03, 0.42, 44.75], [-3.35, 2.31, 42.54], [-1.65, 0.42, 42.26], [-0.53, 2.3, 39.59], [-8.13, 0.41, 39.31], [-1.15, 2.31, 37.11], [-2.85, 0.41, 36.82], [-8.63, 2.31, 34.16], [-1.03, 0.42, 33.88], [-3.35, 2.31, 31.67], [-1.65, 0.42, 31.39], [-0.49, 2.32, 28.73], [-8.11, 0.4, 28.48], [-1.12, 2.31, 26.25], [-2.83, 0.4, 25.97], [-5.2, 6.09, 50.51], [-3.48, 4.2, 50.28], [-5.8, 6.1, 48.05], [-7.51, 4.21, 47.81], [-3.98, 6.1, 45.03], [-5.68, 4.2, 44.75], [-8.0, 6.09, 42.54], [-6.3, 4.21, 42.26], [-5.18, 6.08, 39.59], [-3.48, 4.19, 39.31], [-5.8, 6.09, 37.11], [-7.5, 4.19, 36.82], [-3.98, 6.1, 34.16], [-5.68, 4.2, 33.88], [-8.0, 6.09, 31.67], [-6.3, 4.21, 31.39], [-5.21, 6.09, 28.58], [-3.47, 4.21, 28.37], [-5.81, 6.1, 26.09], [-7.56, 4.21, 25.92], [-0.55, 6.09, 50.51], [-8.13, 4.2, 50.28], [-1.15, 6.1, 48.05], [-2.86, 4.21, 47.81], [-8.63, 6.1, 45.03], [-1.03, 4.2, 44.75], [-3.35, 6.09, 42.54], [-1.65, 4.21, 42.26], [-0.53, 6.08, 39.59], [-8.13, 4.19, 39.31], [-1.15, 6.09, 37.11], [-2.85, 4.19, 36.82], [-8.63, 6.1, 34.16], [-1.03, 4.2, 33.88], [-3.35, 6.09, 31.67], [-1.65, 4.21, 31.39], [-0.54, 6.08, 28.65], [-8.1, 4.22, 28.42], [-1.13, 6.09, 26.13], [-2.83, 4.19, 25.91]], "largest_force_eV_per_A": 0.078}, "notes_on_the_results": {"warnings": ["The calculated cell of GeSe differs in shape from its measured one by over 5%, so the fit and the strains may not be the real crystal's."]}, "run_times": ["structure search with the learned potential PET-MAD and D3 (224 atoms): 523 s on 16 vCPUs (AMD EPYC).", "r²SCAN+rVV10 potentials and edges of a bulk crystal in our DFT code, 2 runs (8 atoms): 4 to 7 s each on 16 vCPUs (AMD EPYC).", "HSE06 band edges of a bulk crystal in our DFT code, 2 runs (8 atoms): 3 to 10 s each on 16 vCPUs (AMD EPYC).", "r²SCAN+rVV10 relaxation of a slab in our DFT code, 3 runs (80 to 224 atoms): 60 to 308 s each on 16 vCPUs (AMD EPYC).", "r²SCAN+rVV10 single point of a slab in our DFT code, 3 runs (80 to 224 atoms): 50 to 243 s each on 16 vCPUs (AMD EPYC, Intel Xeon)."]}